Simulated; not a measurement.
{"material": "amorphous B₀.₇Y₀.₃O₁.₅ on 4H-SiC", "family": "amorphous insulators on GaN and silicon carbide", "design": {"channel": "4H-SiC", "host": "B", "guest": "Y", "share": 0.3, "nitrogen": 0}, "what": "one cell of amorphous B₀.₇Y₀.₃O₁.₅", "formula": "Y15B35O75", "method": "Quenched from the melt with the learned potential PET-MAD, which also gave the vibrations, and relaxed with its cell in r²SCAN (our DFT code). The gap with vibrations is from one snapshot, so its difference from the gap at rest is noisy. A gap is at Γ. It passes over one filled level for every 20 anions, and up to as many empty ones that are spread over fewer than ten atoms. The optical permittivity is from r²SCAN in VASP.", "check_against_measurements": {"summary": "Barriers for holes were compared with 18 photoemission values from three groups, mostly of simple oxides on GaN. A change of insulator within one group's values was 0.63 eV off, against 1.03 eV for predicting no change, but among the metal oxides alone it was hardly better than predicting no change. Barriers for electrons failed the same check (1.6 eV off, no better than no change), and oxynitrides, the interface's own dipole and the other properties are unchecked.", "properties": {"barrier for holes": {"bar": "missed, with an error in a change of 0.63 eV, where 0.5 was allowed and predicting no change gives 1.03", "least_change_taken_as_resolved": "0.65 eV"}}, "failed": {"barrier for electrons": "an error in a change of 1.63 eV, against a bar of 0.50 and 1.60 for predicting no change"}}, "known_limit": "Against 12 measured cases on GaN and SiC, ten of this method's conduction edges were within about 0.8 eV, as often high as low. MgO's was about 3 eV too low, and that of an oxide of Al and Ti 1.5 eV too high. So a change in the barrier for electrons between insulators was no better than predicting none.", "caveats": ["By our own rule, a cell is partly crystallised if its cations' strongest Bragg peak is over half a perfect crystal's. Glassy ones have 0.15 to 0.4 of it, and some lie between.", "The hybrid's gaps of these glasses can miss those of real films by about 2 eV either way. Silica's is 9.9 eV against a measured 8.9 (Afanas'ev and Stesmans, 2000), and MgO's barriers on GaN are 2.3 eV for holes and 0.1 for electrons, against a measured 1.2 and 2.8 (Supardan and colleagues, 2019)."], "quench_ps": 14.1, "partly_crystallised": false, "density_g_cm3": 2.795, "optical_permittivity_zz": 2.543, "gap_ev": {"r2scan": 5.159, "hse06": 6.328, "dielectric_dependent_pbe0": 8.488, "dielectric_dependent_pbe0_with_vibrations": 7.888}, "cations": {"B": {"anions_around": 2.971, "median_bond_angstrom": 1.373}, "Y": {"anions_around": 7.2, "median_bond_angstrom": 2.345}}, "largest_force_left_ev_angstrom": 0.024, "structure_from_learned_potential": {"lattice_angstrom": [[11.977, 0.0, 0.0], [0.0, 11.977, 0.0], [0.0, 0.0, 11.977]], "sites_fractional": [["O", 0.5197, 0.2378, 0.9637], ["O", 0.0637, 0.9623, 0.3411], ["Y", 0.6531, 0.9717, 0.1739], ["O", 0.1384, 0.434, 0.2173], ["B", 0.845, 0.5152, 0.6725], ["O", 0.3042, 0.3384, 0.1633], ["O", 0.45, 0.1548, 0.6264], ["B", 0.7162, 0.2468, 0.1799], ["B", 0.5171, 0.7067, 0.7271], ["O", 0.2812, 0.8874, 0.0313], ["O", 0.9993, 0.8925, 0.8351], ["O", 0.8514, 0.0437, 0.1669], ["Y", 0.0844, 0.3762, 0.8875], ["B", 0.9727, 0.026, 0.3896], ["O", 0.9018, 0.9587, 0.9992], ["B", 0.538, 0.2078, 0.6728], ["O", 0.5747, 0.2163, 0.4227], ["Y", 0.6943, 0.6853, 0.3974], ["O", 0.5305, 0.7159, 0.3192], ["B", 0.6183, 0.2149, 0.9215], ["O", 0.3055, 0.6246, 0.9471], ["O", 0.5332, 0.0138, 0.0292], ["O", 0.3187, 0.032, 0.1623], ["B", 0.2091, 0.3863, 0.6727], ["O", 0.2762, 0.1042, 0.453], ["O", 0.2613, 0.3559, 0.356], ["B", 0.5923, 0.4178, 0.1699], ["O", 0.8726, 0.7158, 0.4577], ["O", 0.5781, 0.9523, 0.5819], ["O", 0.6688, 0.1114, 0.9154], ["O", 0.9015, 0.821, 0.2444], ["B", 0.8788, 0.1358, 0.2378], ["B", 0.9308, 0.7401, 0.5408], ["O", 0.4867, 0.4252, 0.5254], ["O", 0.8579, 0.7212, 0.0753], ["O", 0.5161, 0.3077, 0.7328], ["B", 0.0949, 0.9454, 0.2364], ["B", 0.5894, 0.6077, 0.1079], ["O", 0.3108, 0.6257, 0.7506], ["O", 0.568, 0.0356, 0.3407], ["B", 0.2042, 0.1388, 0.9241], ["O", 0.8317, 0.1475, 0.557], ["Y", 0.9726, 0.7092, 0.797], ["Y", 0.6806, 0.6009, 0.832], ["O", 0.2006, 0.0198, 0.9003], ["O", 0.0423, 0.9809, 0.1385], ["B", 0.0206, 0.4656, 0.6644], ["O", 0.4939, 0.799, 0.6599], ["Y", 0.8243, 0.5161, 0.0979], ["O", 0.6403, 0.1673, 0.171], ["B", 0.8421, 0.4125, 0.8411], ["O", 0.3447, 0.9332, 0.5137], ["B", 0.9298, 0.9662, 0.8863], ["B", 0.3884, 0.4098, 0.1374], ["O", 0.9478, 0.1288, 0.3233], ["O", 0.2972, 0.3664, 0.6055], ["O", 0.6622, 0.5932, 0.0252], ["O", 0.4297, 0.167, 0.2963], ["O", 0.6629, 0.505, 0.4438], ["O", 0.2317, 0.4017, 0.7838], ["O", 0.1988, 0.8927, 0.2173], ["B", 0.5831, 0.8386, 0.5898], ["B", 0.5757, 0.4652, 0.4852], ["O", 0.4812, 0.8696, 0.1982], ["O", 0.8183, 0.6189, 0.7025], ["O", 0.8979, 0.0564, 0.8257], ["B", 0.2764, 0.0247, 0.5352], ["Y", 0.422, 0.1749, 0.101], ["O", 0.7987, 0.7454, 0.8918], ["O", 0.1046, 0.4002, 0.6254], ["O", 0.8148, 0.6365, 0.243], ["Y", 0.3769, 0.9812, 0.3365], ["Y", 0.8147, 0.1963, 0.7459], ["O", 0.8254, 0.2347, 0.2123], ["B", 0.5793, 0.358, 0.8164], ["B", 0.1063, 0.4588, 0.1112], ["B", 0.2736, 0.9333, 0.9238], ["O", 0.9908, 0.1781, 0.6592], ["O", 0.7925, 0.4247, 0.7315], ["O", 0.9053, 0.3205, 0.8589], ["O", 0.185, 0.4845, 0.025], ["Y", 0.4226, 0.9734, 0.6911], ["O", 0.5362, 0.7233, 0.8397], ["O", 0.4931, 0.3632, 0.1577], ["B", 0.5086, 0.7604, 0.2219], ["B", 0.9446, 0.1318, 0.5652], ["O", 0.6449, 0.1719, 0.663], ["B", 0.5307, 0.147, 0.3457], ["Y", 0.0827, 0.0456, 0.742], ["O", 0.1433, 0.6891, 0.8473], ["O", 0.8659, 0.961, 0.392], ["O", 0.2814, 0.1837, 0.9875], ["Y", 0.4845, 0.8336, 0.9728], ["O", 0.0179, 0.5068, 0.7717], ["O", 0.5194, 0.6984, 0.1176], ["O", 0.55, 0.4598, 0.8472], ["O", 0.1193, 0.1902, 0.8674], ["O", 0.3443, 0.8922, 0.849], ["O", 0.5501, 0.968, 0.8399], ["O", 0.6938, 0.3641, 0.1588], ["O", 0.6724, 0.2979, 0.8588], ["B", 0.7789, 0.7757, 0.9992], ["B", 0.2467, 0.6491, 0.8399], ["B", 0.8331, 0.8785, 0.3205], ["O", 0.9922, 0.7673, 0.6222], ["B", 0.8566, 0.7285, 0.1923], ["O", 0.6588, 0.773, 0.5463], ["O", 0.8199, 0.4934, 0.9164], ["O", 0.9283, 0.4859, 0.5981], ["O", 0.2375, 0.0336, 0.6431], ["O", 0.5926, 0.5285, 0.1935], ["O", 0.7215, 0.8586, 0.3082], ["O", 0.6942, 0.8406, 0.0404], ["B", 0.2875, 0.5429, 0.0193], ["B", 0.2635, 0.9404, 0.1326], ["O", 0.5464, 0.6074, 0.683], ["O", 0.0011, 0.4523, 0.0724], ["B", 0.9348, 0.9905, 0.1017], ["Y", 0.3689, 0.2667, 0.4716], ["B", 0.2317, 0.3755, 0.2538], ["B", 0.584, 0.0304, 0.9252], ["Y", 0.6774, 0.0769, 0.4995], ["Y", 0.4097, 0.4815, 0.7099], ["O", 0.3755, 0.5101, 0.0881], ["O", 0.0049, 0.0595, 0.5015]]}, "structure_after_r2scan": {"lattice_angstrom": [[11.832, 0.324, -0.019], [0.324, 12.201, -0.302], [-0.019, -0.302, 12.001]], "sites_fractional": [["O", 0.5219, 0.2542, 0.9803], ["O", 0.0662, 0.951, 0.3372], ["Y", 0.6562, 0.9751, 0.1761], ["O", 0.1302, 0.4373, 0.2223], ["B", 0.8413, 0.5053, 0.666], ["O", 0.3057, 0.3456, 0.171], ["O", 0.448, 0.1561, 0.6312], ["B", 0.7169, 0.2469, 0.1849], ["B", 0.5157, 0.7127, 0.7223], ["O", 0.2907, 0.8956, 0.0271], ["O", 0.9952, 0.8901, 0.8145], ["O", 0.8524, 0.0359, 0.1617], ["Y", 0.0845, 0.3787, 0.8873], ["B", 0.9721, 0.0164, 0.3871], ["O", 0.9119, 0.9413, 0.9946], ["B", 0.5355, 0.207, 0.6792], ["O", 0.57, 0.2132, 0.4347], ["Y", 0.6913, 0.685, 0.3834], ["O", 0.5248, 0.7327, 0.3108], ["B", 0.6171, 0.2252, 0.929], ["O", 0.2999, 0.6106, 0.9532], ["O", 0.5389, 0.0267, 0.0307], ["O", 0.3178, 0.045, 0.1596], ["B", 0.2144, 0.3794, 0.6869], ["O", 0.2749, 0.1135, 0.4568], ["O", 0.2541, 0.3613, 0.3626], ["B", 0.5945, 0.4249, 0.176], ["O", 0.8726, 0.7019, 0.4469], ["O", 0.5844, 0.9459, 0.5832], ["O", 0.6681, 0.1205, 0.9165], ["O", 0.9056, 0.8124, 0.2391], ["B", 0.879, 0.1273, 0.2358], ["B", 0.9336, 0.7172, 0.531], ["O", 0.483, 0.4309, 0.5233], ["O", 0.8574, 0.7168, 0.0666], ["O", 0.5138, 0.3105, 0.7358], ["B", 0.1035, 0.9413, 0.2335], ["B", 0.5861, 0.6122, 0.098], ["O", 0.3, 0.6276, 0.7592], ["O", 0.5711, 0.0376, 0.3415], ["B", 0.2069, 0.1447, 0.924], ["O", 0.8272, 0.139, 0.5605], ["Y", 0.9688, 0.7041, 0.7911], ["Y", 0.6797, 0.6004, 0.8242], ["O", 0.1961, 0.0261, 0.9086], ["O", 0.0482, 0.971, 0.1363], ["B", 0.0189, 0.4481, 0.6703], ["O", 0.4947, 0.8034, 0.6573], ["Y", 0.8172, 0.5097, 0.0916], ["O", 0.6392, 0.1725, 0.1829], ["B", 0.8413, 0.4139, 0.8339], ["O", 0.354, 0.9451, 0.508], ["B", 0.9352, 0.9629, 0.8837], ["B", 0.3869, 0.4181, 0.1532], ["O", 0.9438, 0.1168, 0.3243], ["O", 0.2984, 0.3729, 0.6113], ["O", 0.659, 0.5962, 0.0146], ["O", 0.4294, 0.1705, 0.3], ["O", 0.6446, 0.5132, 0.4274], ["O", 0.2403, 0.4031, 0.7955], ["O", 0.2168, 0.9022, 0.2159], ["B", 0.5849, 0.8342, 0.5871], ["B", 0.5648, 0.4736, 0.4775], ["O", 0.4856, 0.8802, 0.187], ["O", 0.8146, 0.6106, 0.6908], ["O", 0.9079, 0.0636, 0.8445], ["B", 0.2805, 0.035, 0.535], ["Y", 0.4222, 0.1833, 0.1074], ["O", 0.7963, 0.7418, 0.8846], ["O", 0.1037, 0.3698, 0.6484], ["O", 0.8168, 0.6363, 0.2303], ["Y", 0.377, 0.9896, 0.3335], ["Y", 0.8145, 0.189, 0.7537], ["O", 0.8294, 0.2275, 0.2088], ["B", 0.5791, 0.3627, 0.8167], ["B", 0.1013, 0.4559, 0.1149], ["B", 0.2774, 0.942, 0.9233], ["O", 0.9864, 0.1652, 0.6636], ["O", 0.7846, 0.426, 0.7286], ["O", 0.9064, 0.3216, 0.8488], ["O", 0.1798, 0.4841, 0.033], ["Y", 0.427, 0.9801, 0.6918], ["O", 0.5363, 0.7314, 0.8346], ["O", 0.4937, 0.377, 0.1828], ["B", 0.5066, 0.7715, 0.2121], ["B", 0.9418, 0.1209, 0.5668], ["O", 0.6434, 0.1642, 0.6733], ["B", 0.5316, 0.1485, 0.3502], ["Y", 0.0871, 0.0436, 0.7459], ["O", 0.1309, 0.6826, 0.866], ["O", 0.8659, 0.9549, 0.3885], ["O", 0.2884, 0.1865, 0.984], ["Y", 0.4954, 0.8472, 0.9711], ["O", 0.0153, 0.5059, 0.7713], ["O", 0.5138, 0.7039, 0.1097], ["O", 0.5515, 0.4672, 0.842], ["O", 0.1243, 0.1966, 0.8636], ["O", 0.3493, 0.9041, 0.8447], ["O", 0.5562, 0.9759, 0.841], ["O", 0.6951, 0.3628, 0.1637], ["O", 0.6701, 0.3017, 0.8648], ["B", 0.7794, 0.7725, 0.9936], ["B", 0.2374, 0.6426, 0.8527], ["B", 0.835, 0.8721, 0.3162], ["O", 0.9978, 0.7354, 0.6133], ["B", 0.8588, 0.7243, 0.1829], ["O", 0.6577, 0.7622, 0.54], ["O", 0.8234, 0.4969, 0.9107], ["O", 0.9287, 0.4616, 0.5985], ["O", 0.2409, 0.0412, 0.6434], ["O", 0.5999, 0.5363, 0.1826], ["O", 0.7224, 0.8548, 0.3038], ["O", 0.6928, 0.8418, 0.0366], ["B", 0.2811, 0.5391, 0.0291], ["B", 0.2723, 0.9511, 0.1294], ["O", 0.5399, 0.6109, 0.6776], ["O", 0.9977, 0.442, 0.0707], ["B", 0.9396, 0.9797, 0.0976], ["Y", 0.3663, 0.2705, 0.4734], ["B", 0.2262, 0.3812, 0.2608], ["B", 0.588, 0.0405, 0.9265], ["Y", 0.6741, 0.0706, 0.5057], ["Y", 0.4081, 0.4895, 0.7106], ["O", 0.3686, 0.5139, 0.1036], ["O", 0.0053, 0.0505, 0.4989]]}, "run_times": ["r²SCAN and HSE06 on the channel's crystal in our DFT code (8 atoms): 8 s on 16 vCPUs (Intel Xeon).", "melt, quench and vibrations of the glass with PET-MAD, 6 runs (125 atoms): 1,434 to 1,742 s each on 4 vCPUs (Intel Xeon).", "r²SCAN relaxation of the glass in our DFT code, 6 runs (125 atoms): 213 to 490 s each on 16 vCPUs (AMD EPYC, Intel Xeon).", "levels of the glass in our DFT code, once with HSE06 and twice with dielectric-dependent PBE0, 6 runs (125 atoms): 249 to 910 s each on 16 vCPUs (AMD EPYC, Intel Xeon).", "melt and quench of the insulator on the channel with PET-MAD, 10 runs (290 atoms): 879 to 3,133 s each on 16 vCPUs (AMD EPYC, Intel Xeon).", "r²SCAN relaxation of the stack in our DFT code, 10 runs (386 atoms): 173 to 389 s each on 16 vCPUs (AMD EPYC, Intel Xeon)."]}